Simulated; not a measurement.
{"formula": "Cs3AuHF", "space_group": "P2_1/m", "property": "Bader charges", "method": {"name": "r²SCAN+rVV10, with Bader's analysis of the density", "program": "our DFT code", "known_error": "In our tests on over 100 crystals, our DFT code's and VASP's mean charges of an element differed by 0.01 e in the median, and by about 0.3 e at most, in perchlorates, where our DFT code's match a calculation with all the electrons."}, "notes": ["Sites are numbered by element in the order of the structure's list, and are given only where an element's atoms differ by 0.05 e or more.", "A Bader charge is not an oxidation state: in a salt it's usually smaller, and in an alloy it also counts how the atoms share the space.", "Our own script averages the atoms' charges, and gives any maximum of the density on a bond between two like atoms of a non-metal or metalloid to those atoms.", "The values leave out spin–orbit coupling.", "The remaining notes are on the crystal's structure and ground state.", "In our tests on compounds of Rh, Ir, Pd, Pt or Au with oxygen or a halogen, the gap in r²SCAN+rVV10 was typically 30 to 50% narrower than HSE06's, which may itself be too wide."], "caution": "The crystal's structure or ground state is in some doubt; see the notes after the results.", "structure": {"cell": {"a": 8.05, "b": 4.599, "c": 11.457, "beta": 103.01}, "sites": [["Cs", "2e", 0.0634, 0.25, 0.1627], ["Cs", "2e", 0.5312, 0.25, 0.1547], ["Cs", "2e", 0.7122, 0.25, 0.526], ["Au", "2e", 0.1568, 0.25, 0.6852], ["H", "2e", 0.7394, 0.25, 0.9428], ["F", "2e", 0.3756, 0.25, 0.3527]], "relaxed_in": "r²SCAN+rVV10", "starting_structure": "a calculated one from the Alexandria database"}, "values": {"mean_charges_e": {"Cs": 0.81, "Au": -0.78, "H": -0.76, "F": -0.88}, "charges_of_unlike_sites_e": {"Cs1": 0.79, "Cs2": 0.79, "Cs3": 0.84}, "mean_basin_volumes_Å3": {"Cs": 38.7, "Au": 48.0, "H": 21.9, "F": 18.8}}, "ground_state": {"method": "r²SCAN+rVV10", "program": "our DFT code", "energy_above_hull_meV_per_atom": 57, "magnetic_order": "none"}, "notes_on_the_results": {"notes": ["The remaining notes are on the crystal's structure and ground state.", "The crystal's relaxation moved far from the starting structure."]}, "run_times": {"this_property": ["Our DFT code, r²SCAN+rVV10 single point with Bader charges (12 atoms, 96 k-points): 16 s on 16 vCPUs (Intel Xeon)."]}}